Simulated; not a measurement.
{"material": "Fm-3m Pt(111) on Fm-3m Au(111)", "family": "joints between two conductors", "design": {"substrate": "Au", "film": "Pt", "fit": 1}, "method": "One abrupt interface between two stoichiometric slabs in vacuum, at 0 K, with the film strained to the substrate. Indices are on the axes of each space group's standard setting. Each crystal was relaxed beforehand in r²SCAN+rVV10 in VASP. The learned potential PET-MAD ranked its faces and endings, and with D3 chose the arrangement, and but for magnetic metals and some other magnets set the film's thinning and inner displacements and each slab's far face, which DFT holds as they are. r²SCAN+rVV10 in our DFT code (PAW, 480 eV, dipole correction) relaxed up to 6 Å on each side of the interface, and the same atoms of each slab alone, for up to three pairs of endings. The values are those of the pair with the highest work of separation less the cost of its two cuts, which is the potential's less what the bare slabs gain in DFT.", "check_against_measurements": {"summary": "The works were compared with published values for 30 pairs. The 6 pairs of solid elements, whose values rest on estimated surface energies, were 0.27 J/m² off (root mean square), but the 24 of a metal on a carbide, nitride or boride, mostly measured as liquid drops and then raised by 28% (the median by which the solid metals' calculated surface energies exceed their liquids' measured surface tensions), were 1.3 J/m² too high on average, and their differences hardly beat predicting none (1.15 against 1.26 J/m²). The work functions of 41 faces, nearly all of elements, were 0.31 eV off, and 0.11 eV too low on average. Works between other compounds, and the distance, are unchecked. About a fifth of the library was added after this comparison: most of its magnets, ordered alloys and semimetals, every crystal of over 24 atoms, and those with Pr, Nd or a noble gas.", "properties": {"work of separation": {"bar": "missed, with an error in a change of 1.18 J/m², against a bar of 0.45 and 1.44 for predicting no change", "least_change_taken_as_resolved": "1.45 J/m²"}, "contact potential": {"bar": "missed, with an error in a change of 0.41 eV, against a bar of 0.30 and 0.82 for predicting no change", "least_change_taken_as_resolved": "0.45 eV"}}}, "warnings": ["Nothing tests how far the two crystals would react in time, or whether this interface could be grown. Other faces, endings or oxygen contents can give very different values."], "substrate": {"formula": "Au", "space_group": "Fm-3m", "lattice_lengths_A": [4.112, 4.112, 4.112], "face": "(111)", "cells_in_the_ending": 1, "outer_planes_before_relaxing": "Au, Au at 2.4 Å", "bare_work_function_eV": 5.28}, "film": {"formula": "Pt", "space_group": "Fm-3m", "lattice_lengths_A": [3.935, 3.935, 3.935], "face": "(111)", "cells_in_the_ending": 1, "outer_planes_before_relaxing": "Pt, Pt at 2.3 Å", "note": "The lattice lengths are the unstrained crystal's, and the bare levels the strained film's.", "bare_work_function_eV": 5.84}, "fit": "13 cells of Pt(111) on 12 of Au(111), with [3-41] along [1-21], in 87.8 Å² and 138 atoms; the film is strained by +0.4% and +0.4% in the plane and −0.3% along its normal", "values": {"work_of_separation_J_per_m2": 2.98, "shortest_distance_across_A": 2.66, "contact_potential_eV": 0.56}, "standard_errors": {}, "definitions": {"work_of_separation_J_per_m2": "The energy to part the interface into two relaxed slabs, with the film still strained.", "shortest_distance_across_A": "The shortest distance between an atom of the substrate and one of the film.", "contact_potential_eV": "The film's work function less the substrate's, on the bare faces that join."}, "search": ["the learned potential PET-MAD, with D3's dispersion, relaxed 32 placings, and has a work of separation of 2.93 J/m² for this one"], "other_endings": [], "bonding": "shortest distance across 2.66 Å (Pt–Au, the film's atom first); contacts within 1.17 times their covalent radii and 0.7 Å of both atoms' shortest: Pt–Au 30.7 per nm² at 2.66–3.18 Å", "structure": {"cell_A": [[0.0, 10.071, 0.0], [-8.722, -5.036, 0.0], [0.0, 0.0, 38.4]], "symbols": "Au Au Au Au Au Au Au Au Au Au Au Au Au Au Au Au Au Au Au Au Au Au Au Au Au Au Au Au Au Au Au Au Au Au Au Au Au Au Au Au Au Au Au Au Au Au Au Au Au Au Au Au Au Au Au Au Au Au Au Au Pt Pt Pt Pt Pt Pt Pt Pt Pt Pt Pt Pt Pt Pt Pt Pt Pt Pt Pt Pt Pt Pt Pt Pt Pt Pt Pt Pt Pt Pt Pt Pt Pt Pt Pt Pt Pt Pt Pt Pt Pt Pt Pt Pt Pt Pt Pt Pt Pt Pt Pt Pt Pt Pt Pt Pt Pt Pt Pt Pt Pt Pt Pt Pt Pt Pt Pt Pt Pt Pt Pt Pt Pt Pt Pt Pt Pt Pt", "substrate_atoms": 60, "positions_from_the_learned_potential_A": [[-7.27, -0.84, 7.55], [-7.27, -2.52, 9.98], [-5.81, -1.68, 12.35], [-7.28, -0.84, 14.73], [-7.22, -2.51, 17.12], [-4.36, -0.84, 7.55], [-4.36, 7.55, 9.98], [-2.91, -1.68, 12.35], [-4.36, -0.86, 14.74], [-4.28, 7.46, 17.14], [-5.81, 1.68, 7.55], [-5.81, -0.0, 9.98], [-4.36, 0.84, 12.35], [-5.83, 1.66, 14.69], [-5.91, -0.02, 17.1], [-7.27, 4.19, 7.55], [-7.27, 2.51, 9.98], [-5.81, 3.36, 12.35], [-7.28, 4.21, 14.69], [-7.29, 2.61, 17.04], [-2.91, 1.68, 7.55], [-2.91, -0.0, 9.98], [-1.45, 0.84, 12.35], [-2.91, 1.65, 14.72], [-3.01, -0.04, 17.14], [-4.36, 4.19, 7.55], [-4.36, 2.51, 9.98], [-2.91, 3.36, 12.35], [-4.34, 4.19, 14.69], [-4.43, 2.45, 17.03], [-5.81, 6.71, 7.55], [-5.81, 5.03, 9.98], [-4.36, 5.88, 12.35], [-5.8, -3.35, 14.72], [-5.72, 5.02, 17.03], [-8.72, -3.36, 7.55], [-8.72, 5.03, 9.98], [-7.27, 5.88, 12.35], [-8.72, -3.35, 14.73], [-8.69, -4.94, 17.11], [-1.45, 4.19, 7.55], [-1.45, 2.51, 9.98], [0.0, 3.36, 12.35], [-1.45, 4.18, 14.73], [-1.49, 2.46, 17.11], [-2.91, 6.71, 7.55], [-2.91, 5.03, 9.98], [-1.45, 5.88, 12.35], [-2.89, 6.71, 14.74], [-2.83, 4.94, 17.1], [-8.72, 1.68, 7.55], [-8.72, -0.0, 9.98], [-7.27, 0.84, 12.35], [-0.02, 6.72, 14.73], [-0.02, 5.07, 17.11], [-1.45, 9.23, 7.55], [-1.45, 7.55, 9.98], [0.0, 8.39, 12.35], [-1.46, -0.84, 14.75], [-1.41, 7.63, 17.14], [-4.0, 7.16, 30.85], [-5.11, 6.0, 28.57], [-2.87, 8.33, 26.33], [-3.99, 7.17, 24.09], [-5.12, 6.02, 21.86], [-5.61, -2.5, 19.53], [-1.32, 7.94, 30.85], [-2.43, 6.78, 28.57], [-0.19, 9.1, 26.33], [-1.31, 7.94, 24.09], [-2.43, 6.79, 21.82], [-2.89, 8.34, 19.49], [-1.99, 5.23, 30.85], [-3.1, 4.07, 28.57], [-0.86, 6.39, 26.33], [-1.98, 5.24, 24.09], [-3.1, 4.09, 21.86], [-3.64, 5.65, 19.56], [-7.35, 3.68, 30.85], [-8.47, 2.52, 28.57], [-6.23, 4.84, 26.33], [-7.36, 3.68, 24.11], [-8.48, 2.51, 21.85], [-0.18, 9.02, 19.54], [-8.02, 0.97, 30.85], [-0.42, 4.84, 28.57], [-6.9, 2.13, 26.33], [-8.02, 0.96, 24.09], [-0.42, 4.85, 21.82], [-0.87, 6.35, 19.52], [-8.7, -1.75, 30.85], [-1.09, 2.13, 28.57], [-7.57, -0.58, 26.33], [-8.69, -1.74, 24.08], [-1.09, 2.14, 21.82], [-1.55, 3.72, 19.53], [-4.67, 4.45, 30.85], [-5.78, 3.29, 28.57], [-3.54, 5.62, 26.33], [-4.66, 4.46, 24.11], [-5.79, 3.29, 21.9], [-6.28, 4.82, 19.62], [-5.34, 1.74, 30.85], [-6.45, 0.58, 28.57], [-4.22, 2.9, 26.33], [-5.34, 1.74, 24.1], [-6.45, 0.57, 21.85], [-6.86, 2.1, 19.61], [-6.01, -0.97, 30.85], [-7.13, -2.13, 28.57], [-4.89, 0.19, 26.33], [-6.01, -0.98, 24.08], [-7.13, -2.13, 21.82], [-7.55, -0.58, 19.52], [-6.68, -3.68, 30.85], [-7.8, 5.23, 28.57], [-5.56, -2.52, 26.33], [-6.68, -3.68, 24.09], [-7.82, 5.23, 21.85], [-8.26, -3.31, 19.52], [-2.66, 2.52, 30.85], [-3.77, 1.35, 28.57], [-1.53, 3.68, 26.33], [-2.65, 2.52, 24.09], [-3.76, 1.35, 21.86], [-4.21, 2.96, 19.62], [-3.33, -0.2, 30.85], [-4.44, -1.36, 28.57], [-2.2, 0.97, 26.33], [-3.32, -0.2, 24.09], [-4.44, -1.36, 21.82], [-4.83, 0.25, 19.55], [-0.64, 0.58, 30.85], [-1.76, -0.58, 28.57], [-8.24, -3.29, 26.33], [-0.65, 0.59, 24.09], [-1.77, -0.58, 21.81], [-2.16, 1.01, 19.53]], "relaxed_positions_A": [[-7.27, -0.84, 7.55], [-7.27, -2.52, 9.98], [-5.81, -1.68, 12.35], [-7.28, -0.84, 14.71], [-7.21, -2.5, 17.08], [-4.36, -0.84, 7.55], [-4.36, 7.55, 9.98], [-2.91, -1.68, 12.35], [-4.36, -0.85, 14.73], [-4.27, 7.45, 17.11], [-5.81, 1.68, 7.55], [-5.81, -0.0, 9.98], [-4.36, 0.84, 12.35], [-5.83, 1.66, 14.66], [-5.93, -0.01, 17.06], [-7.27, 4.19, 7.55], [-7.27, 2.51, 9.98], [-5.81, 3.36, 12.35], [-7.27, 4.22, 14.66], [-7.29, 2.63, 16.99], [-2.91, 1.68, 7.55], [-2.91, -0.0, 9.98], [-1.45, 0.84, 12.35], [-2.9, 1.64, 14.7], [-3.03, -0.04, 17.12], [-4.36, 4.19, 7.55], [-4.36, 2.51, 9.98], [-2.91, 3.36, 12.35], [-4.34, 4.19, 14.66], [-4.44, 2.44, 16.98], [-5.81, 6.71, 7.55], [-5.81, 5.03, 9.98], [-4.36, 5.88, 12.35], [-5.79, -3.34, 14.7], [-5.72, 5.02, 16.97], [-8.72, -3.36, 7.55], [-8.72, 5.03, 9.98], [-7.27, 5.88, 12.35], [-8.71, -3.35, 14.71], [-8.68, -4.93, 17.07], [-1.45, 4.19, 7.55], [-1.45, 2.51, 9.98], [0.0, 3.36, 12.35], [-1.44, 4.18, 14.7], [-1.49, 2.45, 17.07], [-2.91, 6.71, 7.55], [-2.91, 5.03, 9.98], [-1.45, 5.88, 12.35], [-2.89, 6.72, 14.73], [-2.84, 4.93, 17.05], [-8.72, 1.68, 7.55], [-8.72, -0.0, 9.98], [-7.27, 0.84, 12.35], [-0.02, 6.72, 14.71], [-0.04, 5.06, 17.08], [-1.45, 9.23, 7.55], [-1.45, 7.55, 9.98], [0.0, 8.39, 12.35], [-1.46, -0.83, 14.74], [-1.4, 7.65, 17.12], [-4.05, 7.14, 30.77], [-5.16, 5.98, 28.49], [-2.92, 8.3, 26.25], [-4.02, 7.15, 24.01], [-5.13, 6.01, 21.8], [-5.6, -2.49, 19.48], [-1.37, 7.92, 30.77], [-2.48, 6.75, 28.49], [-0.24, 9.08, 26.25], [-1.34, 7.93, 24.01], [-2.42, 6.8, 21.75], [-2.88, 8.35, 19.45], [-2.04, 5.2, 30.77], [-3.15, 4.04, 28.49], [-0.91, 6.37, 26.25], [-1.99, 5.23, 24.02], [-3.09, 4.11, 21.79], [-3.6, 5.66, 19.51], [-7.4, 3.65, 30.77], [-8.52, 2.49, 28.49], [-6.28, 4.82, 26.25], [-7.39, 3.67, 24.03], [-8.47, 2.51, 21.79], [-0.17, 9.05, 19.5], [-8.08, 0.94, 30.77], [-0.47, 4.82, 28.49], [-6.95, 2.11, 26.25], [-8.04, 0.95, 24.02], [-0.4, 4.85, 21.76], [-0.84, 6.37, 19.49], [-8.75, -1.77, 30.77], [-1.14, 2.11, 28.49], [-7.62, -0.61, 26.25], [-8.72, -1.76, 24.01], [-1.1, 2.15, 21.76], [-1.53, 3.73, 19.47], [-4.72, 4.43, 30.77], [-5.83, 3.27, 28.49], [-3.6, 5.59, 26.25], [-4.68, 4.45, 24.03], [-5.79, 3.3, 21.83], [-6.26, 4.83, 19.57], [-5.39, 1.72, 30.77], [-6.51, 0.56, 28.49], [-4.27, 2.88, 26.25], [-5.36, 1.72, 24.03], [-6.43, 0.56, 21.79], [-6.85, 2.12, 19.56], [-6.06, -0.99, 30.77], [-7.18, -2.16, 28.49], [-4.94, 0.17, 26.25], [-6.03, -1.0, 24.01], [-7.14, -2.14, 21.76], [-7.53, -0.58, 19.47], [-6.73, -3.71, 30.77], [-7.85, 5.2, 28.49], [-5.61, -2.54, 26.25], [-6.72, -3.7, 24.02], [-7.84, 5.22, 21.79], [-8.25, -3.31, 19.47], [-2.71, 2.49, 30.77], [-3.82, 1.33, 28.49], [-1.58, 3.66, 26.25], [-2.68, 2.51, 24.02], [-3.76, 1.37, 21.79], [-4.2, 2.97, 19.57], [-3.38, -0.22, 30.77], [-4.49, -1.38, 28.49], [-2.25, 0.94, 26.25], [-3.36, -0.21, 24.01], [-4.44, -1.36, 21.75], [-4.83, 0.26, 19.5], [-0.7, 0.56, 30.77], [-1.81, -0.61, 28.49], [-8.29, -3.32, 26.25], [-0.69, 0.57, 24.01], [-1.78, -0.58, 21.75], [-2.16, 1.02, 19.48]], "largest_force_eV_per_A": 0.012}, "run_times": ["structure search with the learned potential PET-MAD and D3 (138 atoms): 118 s on 16 vCPUs (AMD EPYC).", "r²SCAN+rVV10 relaxation of a slab in our DFT code, 3 runs (60 to 138 atoms): 57 to 385 s each on 16 vCPUs (AMD EPYC, Intel Xeon).", "r²SCAN+rVV10 single point of a slab in our DFT code, 3 runs (60 to 138 atoms): 81 to 333 s each on 16 vCPUs (AMD EPYC)."]}